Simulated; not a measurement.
{"formula": "RbK3Cu2As2", "space_group": "Pm", "property": "effective masses", "method": {"name": "r²SCAN+rVV10 without spin–orbit coupling or phonons, as the bare bands' conductivity masses, averaged over each edge's carriers at 300 K", "program": "The DFT code and BoltzTraP2 26.3.1", "known_error": "We have no test on bands as narrow as its holes', whose masses depend strongly on the functional, and whose real carriers often hop as small polarons, while in our tests the electrons' masses of 12 semiconductors were 8% off HSE06's."}, "notes": ["A carrier's mass is the harmonic mean over directions.", "The distance to the next band is the least at one k-point, among the states within 0.1 eV of the edge.", "Coordinates of k are in the reciprocal axes of the conventional cell.", "The remaining notes are on the crystal's structure and ground state.", "The gap in r²SCAN+rVV10 is typically 20 to 30% too narrow, by our tests."], "structure": {"cell": {"a": 6.127, "b": 5.839, "c": 6.495, "beta": 106.39}, "sites": [["Rb", "1a", 0, 0, 0], ["K", "1a", 0.3465, 0, 0.6721], ["K", "1b", 0.0732, 0.5, 0.3583], ["K", "1b", 0.731, 0.5, 0.6881], ["Cu", "2c", 0.5415, 0.2514, 0.1822], ["As", "1a", 0.7665, 0, 0.4297], ["As", "1b", 0.3123, 0.5, 0.9354]], "relaxed_in": "r²SCAN+rVV10", "starting_structure": "a calculated one from the Open Quantum Materials Database"}, "values": {"electron_mass_mₑ": 0.42, "electron_masses_by_direction_mₑ": {"along b": 0.23, "at 2° from [10−1]": 0.69, "at 5° from [101]": 0.75}, "electron_density_of_states_mass_mₑ": 0.47, "effective_density_of_conduction_states_at_300_K_per_cm3": 8e+18, "conduction_bottom_at": "Γ", "distance_to_the_next_conduction_band_eV": 0.25, "hole_mass_mₑ": 3.7, "hole_masses_by_direction_mₑ": {"at 12° from [101]": 2.9, "along b": 3.0, "at 16° from [10−1]": 6.7}, "hole_density_of_states_mass_mₑ": 3.8, "effective_density_of_valence_states_at_300_K_per_cm3": 1.9e+20, "valence_top_at": "zone-boundary point k = (0.5, 0, −0.5)", "distance_to_the_next_valence_band_eV": 0.25}, "ground_state": {"method": "r²SCAN+rVV10", "program": "dft", "energy_above_hull_meV_per_atom": 4, "magnetic_order": "none"}, "run_times": {"this_property": ["r²SCAN+rVV10 single point with band energies, 5 runs (8 atoms, 40 k-points): from 12 s (bands at 75 k-points) to 31 s (bands at 320 k-points) on 16 vCPUs, summing to 81 s.", "r²SCAN+rVV10 single point with band energies (8 atoms, 40 k-points, bands at 21 k-points): 15 s on 4 vCPUs (AMD EPYC).", "BoltzTraP2, band interpolation and Boltzmann transport (8 atoms, 6 bands, 591 irreducible k-points): 30 s on 4 vCPUs (AMD EPYC).", "Together these used 25 vCPU-minutes."]}}